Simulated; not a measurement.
{"step": "CHOH* → CH* + OH*", "face": "TaSi₂(10-12)", "about": "Part of a network of reactions for the thermal atomic layer deposition of TaSi2 on itself. The slab was cut from the crystal at rev-vdW-DF2's lattice (a = 4.800, c = 6.586 Å), and is 7.6 Å thick, with its lowest 52% of atoms held and Si outermost. In rev-vdW-DF2 it had the lowest surface energy of 24 endings of 6 low-index faces that aren't polar, each in its smallest cell, at chemical potentials midway between those of the film's equilibria with its two neighbouring solids. In rev-vdW-DF2's tests of this slab with Cl, CO and an adatom, a finer k-mesh than the energies' moved an energy of adsorption by up to 0.009 eV (0.6%), a wider cell (where the site was the same) by 0.01 eV (0.7%), and more held layers by 0.06 eV (3.8%), where the percentages are of those energies' mean size.", "method": "Plane-wave PAW DFT in our DFT code. rev-vdW-DF2 made the structures and vibrations, from starts that learned potentials proposed, and r²SCAN+rVV10, optB88-vdW and RPBE are single points on those structures. optB88-vdW is close kin to rev-vdW-DF2, so their agreement shows little, and RPBE has no dispersion, so it binds large fragments too weakly. A star marks what is adsorbed. Each fragment is alone in its cell on a clean face, where a film that grows is crowded and rough. Energies are electronic, with no zero-point energy unless they say so. The slab is Ta27Si60, with its lowest 45 atoms held, in a cell of 1.53 nm² by 22.5 Å, with a dipole correction. Its k-mesh is 2×2 shifted for structures and 3×3 shifted for energies, which are extrapolated from a Gaussian smearing of 0.2 eV. Each energy had a search for lower electronic states. rev-vdW-DF2's also tested for a magnet, and the other methods have spin only where it found one. Wavenumbers are with the slab held still, so by the reduced mass the stretch of a bond to one of its atoms is too low, by up to about half where that atom is much the lighter. Reactants and products are each at their lowest found, and apart, from runs that aren't among those timed here. Atoms count as bonded within 1.22 times the sum of their covalent radii plus 0.1 Å, and hollows of different stacking aren't told apart.", "search": "The learned potential PET-MAD began 18 scans and 40 guesses with the bonds half made, and refined the lowest, which it also tried at 24 other places. Another learned potential climbed from 32 copies of the lowest tops. DFT tried 3 of the lowest paths, and a lower one may exist. Moves between sites and conformers are taken to be faster than the step. One calculator jumped between all these structures, which is the likely cause of any warning on its trajectory's energy.", "known_errors": ["Against 15 barriers of small molecules on Ru, Rh, Ir and NiAl, derived from measurements (three are those of functionals that match molecular beams, one of them RPBE), the mean absolute error was 0.41 eV (46% of the mean size) in rev-vdW-DF2, 0.50 (55%) in r²SCAN+rVV10, 0.35 (39%) in optB88-vdW and 0.16 (18%) in RPBE. On average rev-vdW-DF2 put the 7 from the gas 0.56 eV (77%) too low, the 5 splittings on the surface 0.29 eV (31%) too low and the 3 recombinations 0.28 eV (22%) too high. In rev-vdW-DF2, 29 differences between them of over 0.2 eV (0.87 on average) were 58% off, and 86% had the right sign. So rev-vdW-DF2 missed our pass mark (0.2 eV and 25%, with differences under 50% off and 85% right in sign). RPBE met it. Trends between faces are barely tested. No measured case had a halogen, a precursor or a large ligand, or was on Mo or a silicide.", "A random 162 steps were searched again on PET-MAD alone, about three times as hard and from another seed. In rev-vdW-DF2 its top was over 0.1 eV lower (about 14% of a typical barrier) in 24, and that much higher in 11. Only 10 of the lower ones were converged saddles that lead to the products, and those were at most 0.5 eV lower.", "As a test of the program alone, VASP made r²SCAN+rVV10 single points on the same structures for 1099 steps of smaller fragments without spin. Its barriers differed from our DFT code's by a mean 0.004 eV (0.6% of their mean size), and by at most 0.03."], "outcome": "The top is a saddle that was converged on DFT's forces, with a negative curvature along its mode. DFT relaxations from its two sides gave the structures before and after it. Those could stop at 0.05 eV/Å, so either may be a shelf and no true minimum.", "top_above_the_reactants_eV": {"rev-vdW-DF2": 0.45, "r²SCAN+rVV10": 0.51, "optB88-vdW": 0.45, "RPBE": 0.32, "range": "0.19 eV, 44% of their mean size (0.06 eV without RPBE)"}, "reaction_energy_eV": {"rev-vdW-DF2": -1.78, "r²SCAN+rVV10": -1.99, "optB88-vdW": -1.79, "RPBE": -1.8, "range": "0.21 eV, 11% of their mean size (0.21 eV without RPBE)", "signs": "agree"}, "rates": {"about": "By transition-state theory, at kT/h over the highest in free energy of the top and the two sides, with no tunnelling, diffusion or count of equivalent paths. Where two fragments meet, a constant is per site, and is to be multiplied by both coverages. The adsorbate's atoms vibrate harmonically on a rigid slab, with imaginary modes and those under 50 cm⁻¹ raised to that, which understates the entropy of what is loosely bound.", "°C": [200, 300, 400], "forward": {"rev-vdW-DF2_zero_point_change_to_the_top_eV": -0.06, "rev-vdW-DF2_prefactor_over_the_top_at_300_°C_per_s": "1.1e+13", "log10_rate_constant_per_s": {"rev-vdW-DF2": [8.8, 9.6, 10.1], "r²SCAN+rVV10": [8.2, 9.1, 9.7], "optB88-vdW": [8.8, 9.6, 10.2], "RPBE": [10.1, 10.7, 11.1], "range": [1.9, 1.6, 1.4], "range_without_RPBE": [0.6, 0.5, 0.5]}}, "backward": {"rev-vdW-DF2_zero_point_change_to_the_top_eV": -0.03, "rev-vdW-DF2_prefactor_over_the_top_at_300_°C_per_s": "1.0e+13", "log10_rate_constant_per_s": {"rev-vdW-DF2": [-10.6, -6.4, -3.5], "r²SCAN+rVV10": [-13.4, -8.7, -5.5], "optB88-vdW": [-10.6, -6.4, -3.5], "RPBE": [-9.3, -5.4, -2.6], "range": [4.1, 3.3, 2.9], "range_without_RPBE": [2.8, 2.3, 2.0]}}}, "in_rev-vdW-DF2": {"apart": {"CHOH*": "C to 1 Si and 2 Ta; O to 1 Ta", "CH*": "C to 2 Si and 1 Ta", "OH*": "O to 1 Si and 1 Ta"}, "along_the_path": {"before": {"eV_against_the_top_on_the_structures_mesh": -0.28, "parting_C1–O3_Å": 1.52, "bonded": "C to 1 Si and 1 Ta; O to 1 Si"}, "top": {"eV_against_the_top_on_the_structures_mesh": 0.0, "parting_C1–O3_Å": 1.96, "bonded": "C to 1 Si and 1 Ta; O to 1 Si"}, "after": {"eV_against_the_top_on_the_structures_mesh": -1.87, "parting_C1–O3_Å": 2.84, "bonded": "C to 2 Si and 1 Ta; O to 1 Si and 1 Ta"}}, "at_the_top": {"bonds_to_the_slab_Å": {"C1–Si(s)": [1.87], "C1–Ta(s)": [2.19], "O3–Si(s)": [1.79]}, "own_bonds_Å": {"C1–H2": 1.09, "O3–H4": 0.98}, "bader_charge_e": -1.54, "bader_charges_e": {"C1": -0.97, "H2": 0.09, "O3": -1.21, "H4": 0.55}, "work_function_eV": {"clean": 4.94, "with_it": 4.74}, "d_band_centre_of_the_bonded_atoms_when_clean_eV": 0.61, "largest_move_of_a_slab_atom_Å": 0.16, "wavenumbers_cm-1": "385i 149 207 455 462 550 606 767 859 898 3075 3515", "structure_Å": "C1 0.00 0.00 0.65; H2 -0.58 0.06 1.58; O3 1.55 -0.78 1.56; H4 2.19 -0.09 1.87; Ta(s) -0.24 -1.16 -1.18; Si(s) 0.66 1.45 -0.34; Si(s) 2.09 -1.60 0.07"}}, "notes_on_the_results": {"doubts": ["CHOH* moves an atom of the slab by 1.13 Å, so it doesn't simply lie on the face as that was cut."]}, "run_times": ["a search for a fragment's poses with the learned potential PET-MAD (91 atoms): 217 s on 16 vCPUs (Intel Xeon).", "a search for a step's saddles with the learned potential PET-MAD (91 atoms): 1,327 s on 16 vCPUs (AMD EPYC).", "rev-vdW-DF2 search for a saddle and its ends in our DFT code, with the learned potential PET-MAD choosing the steps (91 atoms): 994 s on 16 vCPUs (AMD EPYC).", "rev-vdW-DF2 relaxation of a slab in our DFT code (87 atoms): 36 s on 16 vCPUs (AMD EPYC).", "rev-vdW-DF2 single point on a slab in our DFT code, with a search for lower electronic states, 3 runs (87 to 91 atoms): 24 to 462 s each on 16 vCPUs (AMD EPYC, Intel Xeon).", "r²SCAN+rVV10 single point on a slab in our DFT code, with a search for lower electronic states, 2 runs (87 to 91 atoms): 109 to 313 s each on 16 vCPUs (AMD EPYC, Intel Xeon).", "optB88-vdW single point on a slab in our DFT code, with a search for lower electronic states, 2 runs (87 to 91 atoms): 45 to 169 s each on 16 vCPUs (AMD EPYC, Intel Xeon).", "RPBE single point on a slab in our DFT code, with a search for lower electronic states, 2 runs (87 to 91 atoms): 39 to 76 s each on 16 vCPUs (AMD EPYC, Intel Xeon).", "searches for saddles and their ends with a learned potential, and not DFT (91 atoms): 41 s on one shared H100.", "rev-vdW-DF2 force constants of an adsorbate by finite differences in our DFT code (91 atoms): 493 s on 16 vCPUs (AMD EPYC)."]}